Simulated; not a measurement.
{"title": "A matched pair for the selective deposition of Ru: RuO₄, with Et₂S as the inhibitor, on Ru(0001) and on SiO₂", "precursor": "RuO₄ [ruthenium tetroxide]", "inhibitor": "Et₂S [diethyl sulfide]", "co-reactant": "H₂ [hydrogen]", "series": ["Selective deposition: RuO₄ [ruthenium tetroxide], after each inhibitor, on two surfaces. The first is bare Ru(0001), and the second is amorphous SiO₂ with 4.1 OH per nm²"], "method": "Plane-wave PAW DFT, on periodic slabs. Learned potentials quenched any glass and proposed the poses and paths, and r²SCAN+rVV10 refined the lowest, so it gives the structures, bond lengths and charges. The other functionals' energies are single points on those structures, with hybrids only where the slab has a gap. A lower pose or path may exist, and only a few sorts of first reaction were searched. On a layer those were up to three sorts at what is left of the surface, and one attack on the inhibitor.", "known_errors": "Such calculations failed our test of whether they predict a measured selectivity. A kinetic rule, which we fixed beforehand, turned their energies into a call of growth on one surface, on the other, or with no selectivity. It was right for 22 of 50 published cases (44%), where always saying “no selectivity” is right for 25. Of the 25 selective cases it got 6 and had 3 backwards, and it called 9 of the other 25 selective. Where all the functionals agreed it was right for 19 of 38. On 24 further cases it got 11, as does that same guess. This tests the slabs, the energies and that rule together, and says nothing of any one energy's accuracy. The simpler comparisons of rates that are given here weren't tested themselves, and neither they nor the methods' agreement should be read as a forecast of whether or where a film grows. Each surface is one small, ideal patch, which is taken to stay as it is. A rate is that of the most reactive site that was found, however scarce, so a face with few such sites can seem as reactive as one with many. Steps, grain boundaries, dirt, later reactions, the precursor's decomposition in the gas and the growth of nuclei are left out, so a ratio of first steps' rates isn't a film's selectivity. This method's transition states missed our check against measurements: r²SCAN+rVV10 put 18 of 19, mostly of small molecules on silicon and metals, lower against the gas than experiments do, and was off by 0.38 eV on average (76% of their mean size, or 3.7 decades in a rate at 250 °C), and rev-vdW-DF2 by 0.30 eV (59%). A second check judged r²SCAN+rVV10's mean errors by pass marks that we fixed beforehand. Its measurements are mostly of small molecules, and its desorptions mostly of weakly bound ones, near 200 K. The 55 free-energy barriers to desorption from metals were 22% off, mostly too high, which passes, but is no better than guessing one value for all (rev-vdW-DF2 was 30% off, mostly too low, and misses). Without Au and Ag r²SCAN+rVV10's error is 32%, which would miss. The 31 on bare oxides and graphite were 18% off, which passes (rev-vdW-DF2 was 29% off, and misses). The 20 prefactors of desorption were 1.5 decades off, mostly too high, which only just passes, but is no better than guessing one value for all. The 16 free-energy barriers to a first reaction on metals were 26% off, mostly too low, which misses (rev-vdW-DF2 was 26% off, mostly too low, and misses). The 14 free-energy barriers to a layer's decomposition on metals were 51% off, mostly too high, which misses, and is no better than guessing one value for all (rev-vdW-DF2 was 50% off, and misses). The worst was four times too high, in a perfect layer that left its fragments no free site, and 3 more layers gave no value. The 10 chances that a precursor reacts at a collision were 4.2 decades off, too high in 8, which misses, and is no better than guessing one value for all (rev-vdW-DF2 was 4.0 decades off, too high in 8, and misses). About half of those references are our estimates from the dose that saturates a face, whereas the calculation is for its best site. The 12 chances that H₂ or CH₄ reacts at a collision with a metal were 1.6 decades off, too high in 12, which passes (rev-vdW-DF2 was 1.0 decades off, too high in 10, and passes). The 43 full layers' densities were 27% off, which misses. On metals the outcome was right for 42 of 43 molecules that react on heating, and 18 of 27 that leave whole, which misses. Another 5 of its slowest cases hadn't ended. No rate was checked for a precursor of Mo, Ru or Hf, on a native oxide, or for any precursor on a layer. The SiO₂ slab isn't in its lowest form. The values here count from the slab as it was prepared, unless they say otherwise.", "definitions": "Energies are electronic ones, in eV, with no zero-point term. A binding energy, a top and a reaction energy count from the surface and the molecule apart, and are negative where they lie lower. A reaction's top is its highest saddle, or what stands in for one, and its products may lie higher still. Its barrier is that top above the whole molecule's bound state, as it's given. No barrier was searched between that state and the gas or a path's start, so the desorption barrier is taken as the binding's size. A reaction's values are those of the site where its path was followed, and its product may lie lower at another. A table of the fastest reaction's rates takes each method's own fastest at each temperature. But on a layer each reaction's way in from the gas was followed too, and gives the top where it's the harder step. A layer's loss counts from the intact layer, with any co-reactant apart. It's that of one of the better-held molecules, so a weaker one may go sooner, and the last ones later. A method that has no value for it is given r²SCAN+rVV10's in the fates. Those and the uptakes are a freshly dosed layer's, before any co-reactant. A star marks what is bound to the surface, and ·H a molecule or ligand that has taken up a hydrogen.", "rates": {"about": "Rates are by transition-state theory, from each named method's energies on r²SCAN+rVV10's structures, with a value for each temperature. The spread is the range of the methods' logarithms. rev-vdW-DF2 and optB88-vdW are close kin, so their agreement shows little. Gases are ideal, with their translation, rigid rotation, symmetry number and spin. Calculated vibrations are r²SCAN+rVV10's harmonic ones, of the whole molecule and of the surface's light atoms that it engages. A small imaginary one counts as real, and any under 50 cm⁻¹ is raised to that. Vibrations from the clean face are r²SCAN+rVV10's harmonic ones for the same sort of state without the inhibitor, so they leave out any entropy that crowding takes. Estimated vibrations come from a rule of ours, which turns a gas's rigid motions into soft vibrations and is fitted to calculated ones, so their prefactors are only typical ones. On 919 calculated states, most of them outside that fit, it misses the free energy's thermal part by 12% on average (about 13-fold in a rate at 280 °C), and by far more with bulky ligands, so it's shifted to match a like calculated state where there is one. Every site is taken to cover 0.2 nm², to match the calculated one, to ignore its neighbours and to trap each molecule that strikes it while it's empty. Desorption follows from that by detailed balance. “At once” marks a constant over kT/h, about 10¹³ s⁻¹, where this theory fails and no spread is given. A reaction's rate is how fast an unreacted site is converted for good, if that were its only reaction. A product can fall back until its by-product leaves, or until a further step uses it up, which is assumed to take a second. Only the time that a site spends unreacted is counted, so a rate can exceed that step's. A reaction with no barrier, whose product lies below the bound molecule, is taken straight from the gas, with no wait as that molecule, so its rate is an upper limit. A layer's group that leaves as a molecule counts as lost only once it's in the gas. An H atom that splits off an arriving molecule on a metal is assumed not to return. The rate includes the wait for a molecule, so it can't exceed the collisions, and methods that all reach that limit may still differ on the barrier. Tunnelling, other conformers and a weakly bound molecule's free gliding are left out, so the spread isn't the whole error. These are single steps on an ideal face, and not rates of growth.", "celsius": [150, 250, 350], "pressures_Pa": {"precursor": 10, "inhibitor": 100, "co-reactant": 100}}, "surfaces": {"Ru(0001)": {"is": "bare Ru(0001)", "work_function_eV": {"r²SCAN+rVV10": 5.15}}, "SiO₂": {"is": "amorphous SiO₂ with 4.1 OH per nm²", "note": "This is one patch of 1.5 nm² of one glass, whose sites differ from each other and from other patches'. It has strained small rings, and hollows about 5 Å deep.", "slab's_band_edges_from_the_vacuum_eV": {"r²SCAN+rVV10": {"highest_filled": -8.15, "lowest_empty": -1.93}, "HSE06-D3(BJ)": {"highest_filled": -9.09, "lowest_empty": -1.75}}}}, "precursor_on_the_clean_surfaces": {"Ru(0001)": {"cell": "1.01 nm², 64 atoms before the gas, 3×3 k-points and 540 eV", "doubts": ["Some of these results are doubtful; see the notes after them."], "whole_molecule": {"held_by": "9 bonds between its O and the face's Ru and 1 bond between its Ru and the face's Ru", "shortest_distances_Å": {"its O to the face's Ru": 2.13, "its Ru to the face's Ru": 2.78}, "its_most_stretched_bond": "Ru–O, by 17%", "bader_charge_of_the_bound_molecule_e": -1.9, "binding_energy_eV": {"r²SCAN+rVV10": -4.76, "rev-vdW-DF2": -4.09, "optB88-vdW": -4.15, "spread": "0.67 eV (14%)"}, "vibrations": "calculated", "desorption": {"log10_prefactor_per_second_at_250_C": 16.8, "log10_rate_constant_per_second": {"r²SCAN+rVV10": [-39.2, -28.5, -21.2], "rev-vdW-DF2": [-31.1, -21.9, -15.7], "optB88-vdW": [-31.9, -22.5, -16.2], "spread": [8.1, 6.6, 5.5]}}}, "fastest_reaction_by_r²SCAN+rVV10_at_250_C": {"equation": "RuO₄ → RuO₃* + O*", "doubts": ["Some of these results are doubtful; see the notes after them."], "sort": "scission of its Ru–O bond", "lengths_at_its_top_Å": {"Ru–O, parting": 2.31}, "bader_charge_of_the_gas's_atoms_at_its_end_e": -2.4, "barrier_eV": "Its top lies below the bound state that is given.", "top_eV": {"r²SCAN+rVV10": -5.26, "rev-vdW-DF2": -4.54, "optB88-vdW": -4.56, "spread": "0.72 eV (14%)"}, "reaction_energy_eV": {"r²SCAN+rVV10": -5.64, "rev-vdW-DF2": -4.83, "optB88-vdW": -4.86, "spread": "0.81 eV (14%)"}, "vibrations": "calculated", "notes_on_the_results": {"doubts": ["One of its bonds parts where no saddle was located, so its saddle is that of another stage.", "Its reaction energy is that of a lower form of the product, to which no way was calculated."]}}, "log10_rate_of_the_fastest_reaction_per_site_per_second": {"r²SCAN+rVV10": [4.3, 4.3, 4.2], "rev-vdW-DF2": [4.3, 4.3, 4.2], "optB88-vdW": [4.3, 4.3, 4.2], "spread": [0.0, 0.0, 0.0]}, "notes_on_the_results": {"doubts": ["The search for poses also met a reacted state (RuO₄ → RuO₂* + O* + O*) at about -6.7 eV in r²SCAN+rVV10, below the bound molecule and every product on the surface that is given. No path to it is given, so the molecule may be held more firmly than these values and rates suggest.", "One of its paths starts from a minimum at about -5.3 eV in r²SCAN+rVV10, which lies below the bound molecule but wasn't counted as whole. A molecule that settles there is held more firmly, and may face higher barriers, than is given."]}}, "SiO₂": {"cell": "1.45 nm², 101 atoms before the gas, 1×1 k-points and 540 eV", "whole_molecule": {"held_by": "no bond or hydrogen bond, going by distances", "shortest_distances_Å": {"its Ru to the face's O": 3.24}, "bader_charge_of_the_bound_molecule_e": -0.02, "binding_energy_eV": {"r²SCAN+rVV10": -0.64, "rev-vdW-DF2": -0.49, "optB88-vdW": -0.7, "HSE06-D3(BJ)": -0.7, "ωB97M-V": -0.62, "spread": "0.21 eV (33%)"}, "vibrations": "calculated", "desorption": {"log10_prefactor_per_second_at_250_C": 15.2, "log10_rate_constant_per_second": {"r²SCAN+rVV10": [8.9, 10.1, 10.9], "rev-vdW-DF2": [10.6, 11.5, 12.1], "optB88-vdW": [8.2, 9.5, 10.4], "HSE06-D3(BJ)": [8.2, 9.6, 10.5], "ωB97M-V": [9.1, 10.3, 11.1], "spread": [2.4, 2.0, 1.7]}}}, "fastest_reaction_by_r²SCAN+rVV10_at_250_C": {"equation": "O–H* + RuO₄ → O–RuO₃(OH)*", "doubts": ["Some of these results are doubtful; see the notes after them."], "sort": "addition of the face's O–H to its oxo ligand", "lengths_at_its_top_Å": {"O–H, parting": 1.39, "H–O, forming": 1.07, "Ru–O, forming": 2.22}, "bader_charge_of_the_gas's_atoms_at_its_end_e": -0.1, "barrier_eV": {"r²SCAN+rVV10": 1.28, "rev-vdW-DF2": 1.2, "optB88-vdW": 1.24, "HSE06-D3(BJ)": 1.5, "ωB97M-V": 1.59, "spread": "0.39 eV (30%)"}, "top_eV": {"r²SCAN+rVV10": 0.64, "rev-vdW-DF2": 0.71, "optB88-vdW": 0.53, "HSE06-D3(BJ)": 0.81, "ωB97M-V": 0.97, "spread": "0.44 eV (69%)"}, "reaction_energy_eV": {"r²SCAN+rVV10": 0.51, "rev-vdW-DF2": 0.62, "optB88-vdW": 0.41, "HSE06-D3(BJ)": 0.64, "ωB97M-V": 0.67, "spread": "0.26 eV (51%)"}, "vibrations": "calculated", "log10_prefactor_per_second_at_250_C": 11.0, "notes_on_the_results": {"doubts": ["By r²SCAN+rVV10 at 250 °C its product mostly falls back, so its rate rests on the assumed further step, and would be higher if that is quicker."]}}, "log10_rate_of_the_fastest_reaction_per_site_per_second": {"r²SCAN+rVV10": [-19.1, -17.8, -16.9], "rev-vdW-DF2": [-20.4, -18.8, -17.7], "optB88-vdW": [-17.9, -16.8, -16.0], "HSE06-D3(BJ)": [-20.7, -19.1, -17.9], "ωB97M-V": [-21.1, -19.4, -18.2], "spread": [3.2, 2.6, 2.2]}}}, "inhibitor_on_the_clean_surfaces": {"Ru(0001)": {"cell": "1.01 nm², 64 atoms before the gas, 3×3 k-points and 510 eV", "whole_molecule": {"held_by": "2 bonds between its S and the face's Ru", "shortest_distances_Å": {"its S to the face's Ru": 2.31}, "bader_charge_of_the_bound_molecule_e": 0.04, "binding_energy_eV": {"r²SCAN+rVV10": -2.42, "rev-vdW-DF2": -2.12, "optB88-vdW": -2.05, "spread": "0.37 eV (15%)"}, "vibrations": "calculated", "desorption": {"log10_prefactor_per_second_at_250_C": 17.2, "log10_rate_constant_per_second": {"r²SCAN+rVV10": [-10.7, -5.4, -1.8], "rev-vdW-DF2": [-7.1, -2.4, 0.7], "optB88-vdW": [-6.3, -1.8, 1.2], "spread": [4.4, 3.6, 3.0]}}}, "fastest_reaction_by_r²SCAN+rVV10_at_250_C": {"equation": "Et₂S → C₄H₉S* + H*, by C–H scission", "doubts": ["Some of these results are doubtful; see the notes after them."], "sort": "scission of one of its C–H bonds", "lengths_at_its_top_Å": {"C–H, parting": 1.45}, "bader_charge_of_the_gas's_atoms_at_its_end_e": -0.49, "barrier_eV": {"r²SCAN+rVV10": 0.51, "rev-vdW-DF2": 0.52, "optB88-vdW": 0.63, "spread": "0.12 eV (24%)"}, "top_eV": {"r²SCAN+rVV10": -1.91, "rev-vdW-DF2": -1.6, "optB88-vdW": -1.43, "spread": "0.48 eV (25%)"}, "reaction_energy_eV": {"r²SCAN+rVV10": -2.79, "rev-vdW-DF2": -2.41, "optB88-vdW": -2.25, "spread": "0.54 eV (19%)"}, "vibrations": "calculated", "log10_prefactor_per_second_at_250_C": 12.9, "notes_on_the_results": {"doubts": ["By r²SCAN+rVV10 at 250 °C its H could return within a second, so its rate holds only if that H is carried off.", "Its reaction energy is that of a lower form of the product, to which no way was calculated."]}}, "log10_rate_of_the_fastest_reaction_per_site_per_second": {"r²SCAN+rVV10": [5.4, 5.4, 5.3], "rev-vdW-DF2": [5.4, 5.4, 5.3], "optB88-vdW": [5.4, 5.4, 5.3], "spread": [0.0, 0.0, 0.0]}, "other_reactions": [{"equation": "Et₂S → C₂H₅S* + C₂H₅*", "doubts": ["Some of these results are doubtful; see the notes after them."], "r²SCAN+rVV10": {"reaction_energy_eV": -3.11}, "notes_on_the_results": {"doubts": ["Another proposed path, which might be lower, came to nothing in DFT.", "A path with a saddle 1.14 eV lower was passed over, for its poorer product or its other stages."]}}]}, "SiO₂": {"cell": "1.45 nm², 101 atoms before the gas, 1×1 k-points and 540 eV", "whole_molecule": {"held_by": "2 hydrogen bonds between its S and the face's H", "shortest_distances_Å": {"its S to the face's H": 2.28}, "bader_charge_of_the_bound_molecule_e": 0.1, "binding_energy_eV": {"r²SCAN+rVV10": -0.97, "rev-vdW-DF2": -0.97, "optB88-vdW": -1.18, "HSE06-D3(BJ)": -1.1, "ωB97M-V": -0.96, "spread": "0.22 eV (23%)"}, "vibrations": "calculated", "desorption": {"log10_prefactor_per_second_at_250_C": 16.0, "log10_rate_constant_per_second": {"r²SCAN+rVV10": [5.8, 7.8, 9.1], "rev-vdW-DF2": [5.9, 7.8, 9.1], "optB88-vdW": [3.4, 5.9, 7.5], "HSE06-D3(BJ)": [4.4, 6.6, 8.1], "ωB97M-V": [6.0, 7.9, 9.2], "spread": [2.6, 2.0, 1.7]}}}, "reactions": "None was found, of the sorts that are searched."}}, "inhibitor_layers": {"Ru(0001)": {"form": "a layer of C₂H₅S and C₂H₅ from Et₂S, held by S–Ru bonds (Et₂S → C₂H₅S* + C₂H₅*)", "molecules_in_the_cell": 4, "molecules_per_nm2": 2.5, "height_Å": 5.0, "bonds_to_the_face_of_its_largest_fragment": {"S–Ru": {"for_each_molecule": 3.0, "mean_Å": 2.31}}, "share_of_the_face_hidden_from_above": 0.87, "widest_opening_from_above_Å": 1.4, "widest_opening_with_one_missing_Å": 4.5, "energy_of_adding_the_first_eV": {"r²SCAN+rVV10": -3.36, "rev-vdW-DF2": -2.95, "optB88-vdW": -2.78, "spread": "0.58 eV (17%)"}, "loss_by_heat": {"equation": "C₂H₅S* → C₂H₅* + S*", "doubts": ["Some of these results are doubtful; see the notes after them."], "top_eV": {"r²SCAN+rVV10": 0.63, "rev-vdW-DF2": 0.53, "optB88-vdW": 0.51, "spread": "0.12 eV (19%)"}, "reaction_energy_eV": {"r²SCAN+rVV10": -0.4, "rev-vdW-DF2": -0.35, "optB88-vdW": -0.33, "spread": "0.07 eV (18%)"}, "vibrations": "calculated and estimated", "log10_rate_of_crossing_its_top_per_molecule_per_second": {"r²SCAN+rVV10": [6.2, 7.5, 8.5], "rev-vdW-DF2": [7.3, 8.4, 9.2], "optB88-vdW": [7.6, 8.7, 9.4], "spread": [1.4, 1.2, 0.9]}, "notes_on_the_results": {"doubts": ["By r²SCAN+rVV10 at 250 °C its product mostly falls back, so its rate of crossing is an upper limit on its decomposing by this path.", "In C₂H₅S* → C₂H₅* + S* nothing was followed to the gas. Its products lie where the path ended, which may be far above their lowest places. So the molecule may decompose nearly as fast as it crosses that top.", "The layer is crowded, in that its weakest molecule gains 0.5 eV less than a lone one in r²SCAN+rVV10. Any one molecule's loss can relieve that, so a fast loss may only thin the layer."]}}, "loss_by_H₂": {"equation": "C₂H₅S* + H₂ → C₂H₆S + H*", "doubts": ["Some of these results are doubtful; see the notes after them."], "top_eV": {"r²SCAN+rVV10": 0.85, "rev-vdW-DF2": 0.88, "optB88-vdW": 0.9, "spread": "0.05 eV (6%)"}, "note": "In r²SCAN+rVV10 its top is crossed far faster than this, and the rate is set by the escape of what leaves.", "reaction_energy_with_the_by_product_adsorbed_eV": {"r²SCAN+rVV10": 0.75, "rev-vdW-DF2": 0.78, "optB88-vdW": 0.79, "spread": "0.04 eV (5%)"}, "reaction_energy_with_the_by_product_in_the_gas_eV": {"r²SCAN+rVV10": 1.74, "rev-vdW-DF2": 1.59, "optB88-vdW": 1.63, "spread": "0.15 eV (9%)"}, "vibrations": "calculated", "log10_rate_per_molecule_per_second": {"r²SCAN+rVV10": [-11.6, -7.8, -5.2], "rev-vdW-DF2": [-9.9, -6.4, -4.0], "optB88-vdW": [-10.3, -6.7, -4.3], "spread": [1.7, 1.4, 1.2]}, "notes_on_the_results": {"doubts": ["This is of H₂'s binding. The bound molecule has a bond far longer than in the gas (H–H, by 28%), so it's only loosely called whole.", "The layer is crowded, in that its weakest molecule gains 0.5 eV less than a lone one in r²SCAN+rVV10. Any one molecule's loss can relieve that, so a fast loss may only thin the layer."]}}}, "SiO₂": {"no_layer": "No layer was built, since by r²SCAN+rVV10 the whole molecule leaves within a second even at 100 °C, and no reaction that was found would leave a lasting product within an hour at 1 kPa and up to 400 °C."}}, "precursor_on_a_layer_with_one_molecule_missing": {"Ru(0001)": {"note": "These take the layer as given, though r²SCAN+rVV10 doesn't show it to stay at 150 or 250 or 350 °C.", "cell": "1.57 nm², with 145 atoms in the slab and its layer, 2×2 k-points and a cutoff of 540 eV", "not_searched": ["No further reaction was searched, since in the learned potential the precursor reacts freely with the face itself."], "whole_molecule": {"held_by": "bonding of its O to the face's Ru and bonding of its Ru to the face's Ru", "shortest_distances_Å": {"its O to the face's Ru": 1.94}, "height_of_its_Ru_above_the_undisturbed_layer's_highest_heavy_atom_Å": -1.5, "bader_charge_of_the_bound_molecule_e": -1.53, "binding_energy_eV": {"r²SCAN+rVV10": -4.64, "rev-vdW-DF2": -4.07, "optB88-vdW": -4.24, "spread": "0.57 eV (12%)"}, "vibrations": "estimated", "desorption": {"log10_prefactor_per_second_at_250_C": 17.7, "log10_rate_constant_per_second": {"r²SCAN+rVV10": [-37.4, -26.8, -19.7], "rev-vdW-DF2": [-30.6, -21.3, -15.1], "optB88-vdW": [-32.6, -23.0, -16.5], "spread": [6.8, 5.5, 4.6]}}}, "fastest_reaction_by_r²SCAN+rVV10_at_250_C": {"equation": "RuO₄ → its products* (Ru–O parted)", "doubts": ["Some of these results are doubtful; see the notes after them."], "sort": "the reaction of a pose as DFT relaxed it", "vibrations": "estimated", "notes_on_the_results": {"doubts": ["No barrier was found on the path to its product, so its rate is an upper limit.", "That nothing hinders its way from the gas is the learned potential's finding alone."]}}, "log10_rate_of_the_fastest_reaction_per_site_per_second": {"r²SCAN+rVV10": [4.3, 4.3, 4.2], "rev-vdW-DF2": [4.3, 4.3, 4.2], "optB88-vdW": [4.3, 4.3, 4.2], "spread": [0.0, 0.0, 0.0]}}}, "comparison": {"about": "These are calculated steps on ideal slabs, and no forecast of whether or where a film grows, even where the methods agree. A rule that we built on such steps called 22 of 50 published cases of selective deposition rightly (44%), where always saying “no selectivity” gets 25. What follows comes from the same states as the rates above. The precursor's uptake is how often an empty site gains it for at least a second. Where the bound molecule stays that long, every collision is assumed to count, less any that a calculated saddle before that state turns back. Otherwise it's the collisions times the chance of its likeliest reaction that leaves its central atom there. It has a range where a product can fall back or carry that atom off, or where the whole molecule, if it ignored its neighbours, would fill most sites but leaves within a second, as the further step that uses that state up takes a second or no time. Where r²SCAN+rVV10 has a by-product leave within that second, its calculated exit is the further step, and gives no range. By our own criterion the inhibitor stays where a lone molecule takes the layer's form within 100 s at 100 Pa, and then can't return to the gas within a second. A form that loses an H to a metal, or an acidic one to a bare metallic nitride's N or a metal's adsorbed O (whose hop to the metal is assumed), stays instead unless it's over 0.2 eV uphill in free energy, with that H adsorbed or gone as H₂ at 0.1 Pa, and always where we lack the H's energy. The layer is then taken to be complete, unless heat removes one of its molecules, or takes one over the top of a scission on a metal (other than a β hydrogen's), within a second, which may only thin it, and the precursor then has no rate. Nor has it where a form that wouldn't last crosses such a top, or loses one of two fragments other than H, sooner than it returns to the gas. Otherwise, where no form stays the surface is taken to be clean, though a few molecules may still break there, and where only another form does, whose layer wasn't calculated, the precursor has no rate. A layer is full by our own cut-off on what a further molecule gains, and a missing molecule's site is as it was before the inhibitor came. Further bonds, cross-links and reactions of a molecule's leftover ligands are left out, and only a few sorts of loss were searched. A form that has given off a by-product is assumed not to return, though on a hydroxylated oxide it might, by taking a neighbouring OH's proton.", "the_inhibitor's_fate": {"Ru(0001)": {"r²SCAN+rVV10": ["thins or decomposes", "thins or decomposes", "thins or decomposes"], "rev-vdW-DF2": ["thins or decomposes", "thins or decomposes", "thins or decomposes"], "optB88-vdW": ["thins or decomposes", "thins or decomposes", "thins or decomposes"]}, "SiO₂": {"r²SCAN+rVV10": ["doesn't stay", "doesn't stay", "doesn't stay"], "rev-vdW-DF2": ["doesn't stay", "doesn't stay", "doesn't stay"], "optB88-vdW": ["doesn't stay", "doesn't stay", "doesn't stay"], "HSE06-D3(BJ)": ["doesn't stay", "doesn't stay", "doesn't stay"], "ωB97M-V": ["doesn't stay", "doesn't stay", "doesn't stay"]}}, "log10_of_the_precursor's_uptake_on_Ru(0001)_over_that_on_SiO₂": {"without the inhibitor": {"r²SCAN+rVV10": ["11.3 to 23.4", "10.0 to 22.0", "9.1 to 21.1"], "rev-vdW-DF2": ["12.2 to 24.7", "10.7 to 23.1", "9.6 to 21.9"], "optB88-vdW": ["10.1 to 22.2", "9.0 to 21.1", "8.2 to 20.3"], "spread": [2.5, 2.0, 1.6]}}, "at_250_C": {"the inhibitor": "By r²SCAN+rVV10, on Ru(0001) the inhibitor thins or decomposes, and on SiO₂ it doesn't stay. On Ru(0001) heat breaks up a better-held molecule of the layer in very roughly 10^-8 s (C₂H₅S* → C₂H₅* + S*, -0.4 eV), though its fragments may rejoin. What that leaves can differ from the calculated gap. On Ru(0001) the layer's form comes from scission of its C–S bond, but a lone molecule mostly reacts by scission of one of its C–H bonds, from which no way to that form was calculated.", "without the inhibitor": "By r²SCAN+rVV10, on Ru(0001) the precursor binds by 4.8 eV and stays, and is assumed to be taken up at every collision, which is an upper limit, as any barrier on its way in is left out. On SiO₂ the precursor is taken up by reacting (O–H* + RuO₄ → O–RuO₃(OH)*), at under 10^-10 s⁻¹, or at about 10^-6 s⁻¹ if that product, which can fall back, is used up at once. Its calculated uptake is at least tenfold faster on Ru(0001) by all 3 methods."}}, "run_times": {"about": "Measured hours of all the calculations that this pair draws on, most of which other records share. A card is a GPU.", "programs": ["dft", "dft", "PET-MAD-S 1.6.0", "dft-python", "simple-dftd3 1.7"], "r²SCAN+rVV10": {"core_hours": 1904.34}, "rev-vdW-DF2": {"core_hours": 167.49}, "optB88-vdW": {"core_hours": 173.32}, "HSE06-D3(BJ)": {"core_hours": 0.14, "card_hours": 0.04}, "ωB97M-V": {"core_hours": 0.34, "card_hours": 0.07}, "searches, and other runs": {"core_hours": 406.38, "card_hours": 0.1}}}